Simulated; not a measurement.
{"formula": "Zr", "space_group": "P6_3/mmc", "property": "the elastic constants, and the bulk, shear and Young's moduli, in a hybrid", "method": {"name": "small strains in a hybrid, starting from the crystal as relaxed in r²SCAN0", "program": "dft", "run_in": "r²SCAN0", "as_run": ["The DFT code strained the relaxed crystal in r²SCAN0. Its stresses are corrected for a coarse k-mesh by runs of r²SCAN. r²SCAN has next to no gap there, so that correction is rough. With unscreened exchange a metal's shear constants may be further off."], "in_general": "The crystal is strained slightly along each independent direction, in the hybrid that relaxed it and its own magnetic order. Each cell's atoms are relaxed on a coarse k-mesh, and r²SCAN's change of stress on a fine one corrects for that, except in a magnetic or correlated insulator, or where a strain nearly closes r²SCAN's gap. The moduli are Hill's means at 0 K. The DFT code relaxes the crystal and each strained cell's atoms, and gives the stresses. Our own scripts combine them and fit the constants.", "caveats": ["Those differ slightly, which adds to the error of any difference between the runs, and can by itself fail a check."]}, "caution": "Some of these results are doubtful; see the notes after them.", "structure": {"cell": {"a": 3.259, "c": 5.15}, "sites": [["Zr", "2c", "1/3", "2/3", 0.25]], "relaxed_in": "r²SCAN0", "starting_structure": "a measured one from the Crystallography Open Database"}, "values": {"bulk_modulus_in_GPa": 100, "shear_modulus_in_GPa": 57, "Young's_modulus_in_GPa": 144}, "notes_on_the_results": {"notes": ["The DFT code strained the relaxed crystal in r²SCAN0. Its stresses are corrected for a coarse k-mesh by runs of r²SCAN. r²SCAN has next to no gap there, so that correction is rough. With unscreened exchange a metal's shear constants may be further off.", "Elastic constants in GPa (atoms relaxed under strains of about 2%, x along a and y in the plane of a and b): C₁₁ = 179, C₁₂ = 62.9, C₁₃ = 61.1, C₃₃ = 172, C₄₄ = 56.8.", "A polycrystal, by Hill's mean: bulk modulus 100 GPa, shear modulus 57.4 GPa, Young's modulus 144 GPa, Poisson's ratio 0.26.", "With 1,764 k-points on the coarse mesh in place of 1,152, the bulk and shear moduli are 101 and 62.3 GPa, and single strains' stiffnesses move by up to 14%.", "Held at the hybrid's lattice and not its own, and with its atoms relaxed, r²SCAN gives a bulk modulus of 93.1 GPa and a shear modulus of 40.9 GPa."], "on_the_method": {"caveats": ["With 1,764 k-points on the coarse mesh in place of 1,152, the bulk and shear moduli are 101 and 62.3 GPa, and single strains' stiffnesses move by up to 14%."]}}, "run_times": {"this_calculation": ["r²SCAN relaxation in a fixed cell for the elastic constants, 5 runs (2 atoms, 10,000 k-points): from 3 s (1 step) to 32 s (3 steps) on 16 vCPUs (AMD EPYC), summing to 69 s.", "r²SCAN0 relaxation in a fixed cell for the elastic constants, 4 runs (2 atoms, 1,152 k-points): from 45 s (1 step) to 4.9 min (5 steps) on 16 vCPUs (AMD EPYC), summing to 11 min.", "r²SCAN single point for the elastic constants, 8 runs (2 atoms): from 4 s (1,152 k-points) to 7 s (1,764 k-points) on 4 vCPUs (AMD EPYC), summing to 42 s.", "r²SCAN single point for the elastic constants, 2 runs (2 atoms, 10,000 k-points): 6 s each on 4 vCPUs (AMD EPYC).", "r²SCAN single point for the elastic constants, 2 runs (2 atoms, 10,000 k-points): 6 to 11 s each on 16 vCPUs (AMD EPYC).", "r²SCAN0 single point for the elastic constants, 4 runs (2 atoms, 1,764 k-points): 58 s to 2.3 min each on 16 vCPUs (AMD EPYC), summing to 6.0 min.", "Together these used 4.9 vCPU-hours."]}}